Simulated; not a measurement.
{"material": "amorphous SiO₂/largely crystalline HfO₂ with an oxide layer of 75% Nb and 25% Dy", "family": "dipole layers between amorphous silica and largely crystalline hafnia", "design": {"dopant": "Dy", "codopant": "Nb", "share": 75}, "added_cations_1e14_per_cm2": {"Dy": 1.81, "Nb": 5.44}, "method": "Learned potentials made this structure. NEP89 quenched the two films, and PET-MAD relaxed them, and then, with every mass set to 25 u, melted the middle of the stack at 5000 K, held it at 3200 K for 4.5 ps, cooled it to 1400 K in 9 ps and then to 100 K, and relaxed it. r²SCAN in our DFT code at 500 eV (PAW, Γ point, dipole correction) then relaxed it for up to 12 steps, towards 0.12 eV/Å. Atoms tagged 0 stayed where the potentials put them, and those tagged 2 moved as one body. The undoped stacks' and crystalline oxides' values were calculated beforehand in our DFT code, with the same PAW files. A threshold shift is the vacuum step of a blank, which is the same stack with a layer of HfO₂, less this stack's. The learned potential is poor for open 4f shells, so it melted Y in place of Dy, and only the DFT relaxation tells the two apart. There Dy is trivalent, with its 4f electrons held in the core, so their levels are left out of the gap.", "check_against_measurements": "This method missed its check: for six elements, differences between mean shifts were 0.32 V off, where 0.25 was allowed and predicting no change gives 0.44. That supports a large change's direction, and not its size. The other quantities are unchecked. Measured with Dy alone, in other stacks: about −0.25 V from a 1 nm cap, of which an unknown share reached the interface (Van Elshocht et al., Journal of Vacuum Science and Technology B 27, 209, 2009). No measured shift was compared for Nb.", "limits": "There is no silicon channel, gate metal or fixed charge, and the layer was put at the interface by hand. The potentials have no explicit long-range electrostatics. PET-MAD's energies favour large dipoles more than r²SCAN's do, so it probably exaggerates differences between layers. The slab's free faces can set its gap. The melt's height is fixed by an assumed volume for each oxide, which the added thickness mostly repeats.", "note": "This is one small glass. Its step scatters from glass to glass by 0.6 to 1.2 V, depending on the layer, so only the mean of many is a prediction. A state's shares are as our DFT code divides it among the atoms, and another division would give other shares.", "caution": "Some of these results are doubtful; see the notes after them.", "zero_of_the_shifts": "The blank only adds HfO₂ to HfO₂, which should shift nothing, yet its vacuum step lies 0.26 ± 0.05 V from that of the stack with no layer, for an unknown cause. So the zero of these shifts is unsure by about that much, and those from the blank were mostly more negative than the measured ones. This layer's mean shift is negative from the blank and positive from the stack with no layer, so the calculation doesn't show which way it moves a threshold.", "threshold_shift_of_all_cells_V": {"mean": -0.151, "standard_error": 0.07, "cells": 128, "mean_from_the_stack_with_no_layer": 0.113}, "r2SCAN": {"vacuum_step_hafnia_less_silica_eV": -2.841, "slab_gap_eV": 2.525, "highest_filled_state_shares": {"O": 0.95, "Si": 0.04, "Hf": 0.0, "Nb": 0.0, "Dy": 0.01}, "lowest_empty_state_shares": {"O": 0.31, "Si": 0.0, "Hf": 0.06, "Nb": 0.63, "Dy": 0.0}, "threshold_shift_V": 1.453, "largest_force_left_eV_per_angstrom": 0.118, "dopants": {"Dy": {"effective_coordination_number": 5.71, "oxygen_bond_angstrom": 2.278, "share_of_its_oxygens_on_Si": 0.82, "share_of_its_oxygens_on_Hf": 0.0}, "Nb": {"effective_coordination_number": 4.3, "oxygen_bond_angstrom": 1.9, "share_of_its_oxygens_on_Si": 0.17, "share_of_its_oxygens_on_Hf": 0.52}}, "Si_O_Si_bridges": 43, "oxygens_on_one_Si": 10, "O_O_bonds": 0}, "structure_from_the_learned_potentials": {"cell_angstrom": [10.5, 10.5, 30.0], "elements": "O O O Si O O Si Si O O O O O O Si O O Si Si O O O Si O O Si Si Si Si O O O Si Si O O O O O O O O O Si O Si O O O O O O Si Si Si O Si O Si O Si O O Si O Si Si O O O O O O O Hf O O O Hf O O O Hf O O O O Hf Hf Hf O Hf Hf Hf O Hf Hf O Hf O Hf Hf O O O Hf Hf O O O O O Hf O O O Hf O O O Hf Hf O Hf O Hf Hf O O O O O O O O O Hf O O O O O O O O Nb O O Nb O Nb O Dy Nb O O Nb Dy O O O O O O O O Nb O O O", "tags": "00101011101100111000011000001111010101111000110011001100011111110000110021212221121112122211212111211121221221111212221222212111111222112222121211111111111111111111111111", "positions_angstrom": [[1.993, 1.491, 9.012], [4.124, 2.274, 7.615], [2.197, 8.93, 12.418], [9.264, 4.665, 6.091], [8.415, 10.297, 10.684], [5.684, 2.677, 5.584], [5.057, 10.185, 9.63], [3.892, 3.862, 11.36], [7.99, 10.453, 13.204], [8.797, 4.752, 7.646], [7.934, 4.294, 10.344], [0.99, 5.716, 9.793], [2.145, 7.383, 8.075], [10.11, 0.345, 8.767], [6.432, 5.024, 10.274], [10.038, 8.936, 12.389], [3.49, 3.425, 9.886], [0.971, 0.713, 8.005], [4.201, 2.12, 6.009], [4.209, 0.537, 5.647], [8.827, 8.846, 6.1], [3.655, 2.786, 12.504], [8.582, 0.475, 9.205], [0.707, 1.694, 6.722], [6.186, 9.282, 6.08], [2.077, 8.446, 6.843], [9.853, 7.606, 6.41], [4.667, 9.713, 6.468], [4.433, 1.814, 13.555], [4.848, 8.441, 12.301], [8.955, 2.488, 12.753], [6.38, 4.753, 8.685], [0.854, 7.152, 9.04], [10.38, 3.202, 12.925], [7.365, 2.613, 7.714], [5.536, 4.025, 11.252], [4.688, 10.034, 8.057], [3.706, 10.044, 10.571], [0.879, 6.62, 12.223], [0.813, 8.281, 10.205], [3.896, 0.322, 13.162], [10.065, 7.369, 8.037], [2.804, 2.816, 5.436], [7.881, 3.848, 8.632], [5.828, 0.995, 10.133], [0.83, 1.571, 15.301], [1.689, 9.894, 7.447], [1.978, 3.761, 7.713], [0.657, 3.888, 11.661], [6.054, 6.44, 10.88], [3.549, 8.567, 6.167], [7.71, 10.076, 8.104], [3.663, 9.579, 12.126], [1.355, 5.332, 11.341], [2.926, 2.761, 8.582], [8.186, 3.61, 5.418], [1.425, 3.113, 6.328], [5.933, 8.842, 9.953], [8.525, 9.456, 12.093], [9.852, 1.26, 15.784], [6.074, 8.0, 11.307], [0.858, 2.194, 13.781], [6.032, 1.959, 13.427], [0.869, 8.211, 11.831], [9.304, 6.249, 5.674], [7.235, 2.443, 6.092], [7.643, 9.903, 6.493], [7.726, 0.898, 5.802], [8.478, 2.065, 9.6], [2.967, 5.172, 11.621], [0.268, 4.088, 5.757], [0.856, 7.983, 5.859], [8.26, 4.876, 24.53], [9.166, 10.352, 18.99], [1.716, 3.123, 24.154], [9.324, 4.728, 20.896], [8.258, 1.376, 24.525], [0.244, 10.124, 22.768], [9.631, 8.373, 23.055], [4.06, 1.36, 20.591], [8.313, 3.69, 15.437], [0.242, 3.125, 22.767], [5.352, 8.356, 19.224], [8.223, 6.568, 15.33], [9.286, 8.499, 20.896], [2.967, 10.131, 22.571], [6.357, 10.158, 18.943], [1.717, 10.124, 24.156], [1.717, 6.622, 24.15], [6.967, 6.623, 24.158], [6.817, 4.91, 20.673], [2.663, 3.15, 20.402], [4.383, 8.376, 23.052], [2.599, 10.022, 20.343], [3.011, 8.376, 24.522], [7.825, 10.156, 20.493], [8.081, 6.694, 20.538], [6.772, 8.38, 20.723], [6.964, 3.123, 24.154], [6.4, 3.098, 18.935], [7.822, 3.095, 20.568], [0.043, 4.791, 19.222], [0.568, 1.375, 24.582], [6.617, 4.974, 17.236], [3.011, 4.873, 24.52], [9.63, 1.374, 23.055], [0.063, 1.374, 19.369], [5.82, 8.377, 24.582], [5.493, 3.123, 22.764], [0.837, 6.086, 15.498], [9.322, 1.466, 20.968], [1.532, 4.86, 20.747], [5.305, 1.338, 19.007], [2.969, 6.625, 22.566], [4.037, 8.414, 20.887], [5.495, 6.625, 22.768], [4.378, 1.373, 23.054], [0.57, 4.876, 24.58], [8.545, 8.172, 17.657], [8.218, 10.124, 22.571], [6.966, 10.124, 24.154], [9.629, 4.874, 23.055], [8.261, 8.374, 24.528], [5.38, 4.961, 19.218], [0.57, 8.371, 24.581], [2.683, 6.559, 20.41], [10.293, 8.616, 18.929], [9.01, 2.985, 18.847], [9.565, 4.85, 17.274], [3.82, 9.715, 18.654], [6.729, 6.678, 18.962], [8.217, 6.624, 22.572], [0.245, 6.623, 22.76], [5.819, 4.874, 24.579], [6.746, 1.389, 20.723], [1.51, 8.229, 20.268], [4.382, 4.874, 23.05], [5.817, 1.373, 24.581], [2.964, 3.119, 22.567], [3.01, 1.375, 24.53], [4.113, 4.822, 20.895], [8.215, 3.127, 22.57], [3.846, 3.597, 18.675], [5.497, 10.125, 22.762], [5.816, 8.059, 17.056], [7.792, 3.441, 17.253], [3.829, 1.444, 17.52], [1.929, 0.387, 15.6], [3.238, 3.182, 16.616], [3.998, 2.498, 15.03], [3.39, 10.076, 16.584], [1.161, 3.056, 18.934], [7.185, 2.065, 11.406], [2.013, 6.741, 16.805], [1.684, 5.938, 18.549], [4.157, 6.634, 18.98], [7.292, 7.056, 17.032], [7.944, 1.481, 14.657], [3.263, 5.027, 16.469], [7.532, 8.179, 11.986], [0.767, 8.017, 17.309], [1.184, 10.282, 18.825], [10.063, 4.572, 13.768], [1.455, 2.841, 16.226], [4.818, 10.274, 15.678], [1.562, 1.346, 20.76], [9.587, 5.302, 15.388], [3.17, 8.125, 16.311], [9.665, 6.628, 19.296], [7.028, 1.873, 16.765]]}, "structure_after_r2SCAN": {"cell_angstrom": [10.5, 10.5, 30.0], "elements": "O O O Si O O Si Si O O O O O O Si O O Si Si O O O Si O O Si Si Si Si O O O Si Si O O O O O O O O O Si O Si O O O O O O Si Si Si O Si O Si O Si O O Si O Si Si O O O O O O O Hf O O O Hf O O O Hf O O O O Hf Hf Hf O Hf Hf Hf O Hf Hf O Hf O Hf Hf O O O Hf Hf O O O O O Hf O O O Hf O O O Hf Hf O Hf O Hf Hf O O O O O O O O O Hf O O O O O O O O Nb O O Nb O Nb O Dy Nb O O Nb Dy O O O O O O O O Nb O O O", "tags": "00101011101100111000011000001111010101111000110011001100011111110000110021212221121112122211212111211121221221111212221222212111111222112222121211111111111111111111111111", "positions_angstrom": [[1.993, 1.491, 9.012], [4.124, 2.274, 7.615], [2.225, 8.938, 12.405], [9.264, 4.665, 6.091], [8.407, 10.4, 10.723], [5.684, 2.677, 5.584], [5.069, 10.224, 9.615], [3.884, 3.896, 11.343], [8.036, 10.396, 13.294], [8.797, 4.752, 7.646], [7.922, 4.32, 10.356], [0.972, 5.722, 9.807], [2.145, 7.383, 8.075], [10.11, 0.345, 8.767], [6.428, 5.06, 10.253], [10.068, 8.98, 12.364], [3.483, 3.449, 9.879], [0.971, 0.713, 8.005], [4.201, 2.12, 6.009], [4.209, 0.537, 5.647], [8.827, 8.846, 6.1], [3.65, 2.803, 12.473], [8.581, 0.505, 9.196], [0.707, 1.694, 6.722], [6.186, 9.282, 6.08], [2.077, 8.446, 6.843], [9.853, 7.606, 6.41], [4.667, 9.713, 6.468], [4.419, 1.838, 13.525], [4.882, 8.48, 12.293], [8.918, 2.5, 12.775], [6.374, 4.748, 8.678], [0.854, 7.152, 9.04], [10.333, 3.239, 12.938], [7.365, 2.613, 7.714], [5.525, 4.075, 11.245], [4.688, 10.034, 8.057], [3.727, 10.079, 10.566], [0.877, 6.648, 12.242], [0.834, 8.288, 10.197], [3.89, 0.34, 13.163], [10.065, 7.369, 8.037], [2.804, 2.816, 5.436], [7.881, 3.848, 8.632], [5.836, 1.04, 10.106], [0.767, 1.618, 15.298], [1.689, 9.894, 7.447], [1.978, 3.761, 7.713], [0.633, 3.93, 11.701], [6.066, 6.482, 10.847], [3.549, 8.567, 6.167], [7.71, 10.076, 8.104], [3.682, 9.602, 12.111], [1.342, 5.362, 11.353], [2.926, 2.761, 8.582], [8.186, 3.61, 5.418], [1.425, 3.113, 6.328], [5.96, 8.895, 9.948], [8.548, 9.494, 12.094], [9.787, 1.346, 15.789], [6.101, 8.038, 11.287], [0.824, 2.236, 13.783], [6.018, 1.976, 13.402], [0.888, 8.234, 11.817], [9.304, 6.249, 5.674], [7.235, 2.443, 6.092], [7.643, 9.903, 6.493], [7.726, 0.898, 5.802], [8.501, 2.114, 9.581], [2.955, 5.197, 11.625], [0.268, 4.088, 5.757], [0.856, 7.983, 5.859], [7.97, 4.898, 24.548], [8.941, 10.367, 19.007], [1.426, 3.145, 24.172], [9.059, 4.742, 20.915], [7.968, 1.398, 24.544], [-0.046, 10.146, 22.787], [9.341, 8.395, 23.074], [3.802, 1.373, 20.651], [8.149, 3.754, 15.427], [-0.048, 3.147, 22.785], [5.132, 8.379, 19.232], [8.056, 6.593, 15.348], [9.034, 8.526, 20.914], [2.677, 10.153, 22.589], [6.126, 10.193, 18.979], [1.427, 10.146, 24.175], [1.427, 6.644, 24.168], [6.677, 6.645, 24.176], [6.551, 4.93, 20.679], [2.407, 3.173, 20.425], [4.093, 8.398, 23.071], [2.359, 10.037, 20.359], [2.721, 8.398, 24.541], [7.593, 10.178, 20.501], [7.843, 6.711, 20.545], [6.537, 8.392, 20.728], [6.674, 3.145, 24.173], [6.186, 3.112, 18.918], [7.574, 3.124, 20.572], [-0.186, 4.812, 19.244], [0.278, 1.397, 24.601], [6.411, 4.996, 17.237], [2.721, 4.895, 24.539], [9.34, 1.396, 23.073], [-0.169, 1.389, 19.399], [5.53, 8.399, 24.601], [5.203, 3.145, 22.783], [0.698, 6.077, 15.58], [9.062, 1.485, 20.982], [1.273, 4.882, 20.786], [5.068, 1.372, 19.083], [2.679, 6.647, 22.585], [3.795, 8.438, 20.903], [5.205, 6.647, 22.786], [4.088, 1.395, 23.073], [0.28, 4.898, 24.598], [8.346, 8.158, 17.683], [7.928, 10.146, 22.59], [6.676, 10.146, 24.173], [9.339, 4.896, 23.074], [7.971, 8.396, 24.546], [5.142, 4.976, 19.21], [0.28, 8.393, 24.599], [2.445, 6.57, 20.42], [10.084, 8.626, 18.932], [8.794, 3.022, 18.868], [9.376, 4.869, 17.287], [3.598, 9.752, 18.672], [6.511, 6.691, 18.964], [7.927, 6.646, 22.59], [-0.045, 6.645, 22.779], [5.529, 4.896, 24.598], [6.497, 1.421, 20.752], [1.273, 8.243, 20.291], [4.092, 4.896, 23.069], [5.527, 1.395, 24.599], [2.674, 3.141, 22.586], [2.72, 1.397, 24.549], [3.858, 4.858, 20.902], [7.925, 3.149, 22.589], [3.644, 3.553, 18.733], [5.207, 10.147, 22.78], [5.619, 8.097, 17.082], [7.619, 3.471, 17.245], [3.723, 1.458, 17.488], [1.838, 0.413, 15.59], [3.184, 3.186, 16.586], [3.954, 2.52, 14.995], [3.266, 10.068, 16.577], [0.926, 3.07, 18.975], [7.177, 2.169, 11.345], [1.891, 6.73, 16.849], [1.489, 5.919, 18.584], [3.928, 6.664, 18.98], [7.078, 7.071, 17.03], [7.889, 1.498, 14.629], [3.187, 5.039, 16.555], [7.567, 8.207, 11.946], [0.649, 8.022, 17.38], [0.958, 10.308, 18.857], [9.978, 4.591, 13.805], [1.404, 2.88, 16.224], [4.699, 10.256, 15.692], [1.307, 1.36, 20.797], [9.416, 5.326, 15.395], [3.016, 8.126, 16.318], [9.463, 6.646, 19.35], [6.959, 1.881, 16.746]]}, "notes_on_the_results": {"known_limit": "Where our DFT code holds a lanthanide's 4f shell in the core, it uses pslibrary's PAW files with an added f projector. That projector was set by agreement with VASP, so a repeat in VASP isn't wholly independent. "}, "run_times": ["melt and quench of 2 cells with the learned potential PET-MAD, 64 runs (170 atoms): 2,602 to 6,623 s each on 4 vCPUs (AMD EPYC, Intel Xeon).", "r²SCAN relaxation in our DFT code, 128 runs (170 atoms): 112 to 731 s each on 16 vCPUs (AMD EPYC, Intel Xeon).", "HSE06 single point in our DFT code, 4 runs (170 atoms): 587 to 910 s each on 16 vCPUs (AMD EPYC, Intel Xeon)."]}